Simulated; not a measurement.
{"material": "amorphous SiO₂/largely crystalline HfO₂ with an oxide layer of 50% Ca and 50% Sr", "family": "dipole layers between amorphous silica and largely crystalline hafnia", "design": {"dopant": "Sr", "codopant": "Ca", "share": 50}, "added_cations_1e14_per_cm2": {"Ca": 3.63, "Sr": 3.63}, "method": "Learned potentials made this structure. NEP89 quenched the two films, and PET-MAD relaxed them, and then, with every mass set to 25 u, melted the middle of the stack at 5000 K, held it at 3200 K for 4.5 ps, cooled it to 1400 K in 9 ps and then to 100 K, and relaxed it. r²SCAN at 500 eV (PAW, Γ point, dipole correction) then relaxed it for up to 12 steps, towards 0.12 eV/Å. Atoms tagged 0 stayed where the potentials put them, and those tagged 2 moved as one body. The undoped stacks' and crystalline oxides' values were calculated beforehand in the DFT code, with the same PAW files. A threshold shift is the vacuum step of a blank, which is the same stack with a layer of HfO₂, less this stack's.", "check_against_measurements": "This method missed its check: for six elements, differences between mean shifts were 0.32 V off, where 0.25 was allowed and predicting no change gives 0.44. That supports a large change's direction, and not its size. The other quantities are unchecked. No measured shift was compared for Ca. Measured with Sr alone, in other stacks: the most negative of five caps of unknown dose (Kirsch et al., Applied Physics Letters, 2008), whose shifts were 0.25 to 0.6 V in size (Sivasubramani et al., VLSI Symposium 2007).", "limits": "There is no silicon channel, gate metal or fixed charge, and the layer was put at the interface by hand. The potentials have no explicit long-range electrostatics. PET-MAD's energies favour large dipoles more than r²SCAN's do, so it probably exaggerates differences between layers. The slab's free faces can set its gap. The melt's height is fixed by an assumed volume for each oxide, which the added thickness mostly repeats.", "note": "This is one small glass. Its step scatters from glass to glass by 0.6 to 1.2 V, depending on the layer, so only the mean of many is a prediction. A state's shares are as the DFT code divides it among the atoms, and another division would give other shares.", "zero_of_the_shifts": "The blank only adds HfO₂ to HfO₂, which should shift nothing, yet its vacuum step lies 0.26 ± 0.05 V from that of the stack with no layer, for an unknown cause. So the zero of these shifts is unsure by about that much, and those from the blank were mostly more negative than the measured ones.", "threshold_shift_of_all_cells_V": {"mean": -1.178, "standard_error": 0.075, "cells": 127, "mean_from_the_stack_with_no_layer": -0.917}, "r2SCAN": {"vacuum_step_hafnia_less_silica_eV": -1.283, "slab_gap_eV": 3.762, "highest_filled_state_shares": {"O": 0.93, "Si": 0.02, "Hf": 0.0, "Ca": 0.0, "Sr": 0.04}, "lowest_empty_state_shares": {"O": 0.4, "Si": 0.0, "Hf": 0.59, "Ca": 0.0, "Sr": 0.01}, "threshold_shift_V": -0.106, "largest_force_left_eV_per_angstrom": 0.086, "dopants": {"Ca": {"effective_coordination_number": 3.67, "oxygen_bond_angstrom": 2.283, "share_of_its_oxygens_on_Si": 0.88, "share_of_its_oxygens_on_Hf": 0.19}, "Sr": {"effective_coordination_number": 6.18, "oxygen_bond_angstrom": 2.591, "share_of_its_oxygens_on_Si": 0.62, "share_of_its_oxygens_on_Hf": 0.46}}, "Si_O_Si_bridges": 37, "oxygens_on_one_Si": 22, "O_O_bonds": 0}, "structure_from_the_learned_potentials": {"cell_angstrom": [10.5, 10.5, 29.0], "elements": "O O O Si O O Si Si O O O O O O Si O O Si Si O O O Si O O Si Si Si Si O O O Si Si O O O O O O O O O Si O Si O O O O O O Si Si Si O Si O Si O Si O O Si O Si Si O O O O O O O Hf O O O Hf O O O Hf O O O O Hf Hf Hf O Hf Hf Hf O Hf Hf O Hf O Hf Hf O O O Hf Hf O O O O O Hf O O O Hf O O O Hf Hf O Hf O Hf Hf O O O O O O O O O Hf O O O O O O O O Ca O Sr O O O Ca Sr O Sr Ca Ca O O Sr", "tags": "0010101110110011100001100000111101010111100011001100110001111111000011002121222112111212221121211121112122122111121222122221211111122211222212121111111111111111", "positions_angstrom": [[1.993, 1.491, 8.977], [4.124, 2.274, 7.58], [2.364, 5.31, 13.035], [9.264, 4.665, 6.056], [8.57, 9.581, 10.423], [5.684, 2.677, 5.549], [6.067, 0.684, 11.575], [5.191, 4.409, 10.213], [9.485, 1.472, 11.128], [8.797, 4.752, 7.611], [6.496, 7.392, 12.22], [0.258, 5.958, 9.931], [2.145, 7.383, 8.041], [10.11, 0.345, 8.733], [6.682, 6.829, 10.718], [10.03, 7.641, 11.902], [3.77, 3.656, 9.669], [0.971, 0.713, 7.97], [4.201, 2.12, 5.975], [4.209, 0.537, 5.613], [8.827, 8.846, 6.066], [5.466, 3.971, 11.716], [9.794, 0.128, 10.342], [0.707, 1.694, 6.687], [6.186, 9.282, 6.045], [2.077, 8.446, 6.808], [9.853, 7.606, 6.376], [4.667, 9.713, 6.433], [8.274, 2.571, 11.158], [1.369, 2.936, 12.508], [8.15, 6.001, 10.927], [6.424, 4.378, 9.125], [0.854, 7.152, 9.005], [9.764, 6.125, 11.227], [7.365, 2.613, 7.68], [4.494, 0.986, 11.709], [4.688, 10.034, 8.022], [5.928, 0.388, 16.334], [0.424, 4.108, 14.578], [1.415, 8.196, 10.167], [9.501, 8.171, 17.029], [10.065, 7.369, 8.002], [2.804, 2.816, 5.402], [7.881, 3.848, 8.598], [6.904, 1.825, 10.724], [5.66, 9.321, 15.7], [1.689, 9.894, 7.412], [1.978, 3.761, 7.679], [10.228, 5.093, 12.329], [6.97, 7.802, 9.442], [3.549, 8.567, 6.132], [7.71, 10.076, 8.069], [2.342, 2.524, 16.411], [1.049, 4.409, 13.066], [2.926, 2.761, 8.548], [8.186, 3.61, 5.383], [1.425, 3.113, 6.293], [6.03, 9.979, 10.373], [9.93, 9.71, 16.704], [2.007, 8.562, 12.826], [7.242, 9.398, 9.459], [8.683, 0.094, 17.379], [8.319, 3.143, 12.614], [0.904, 8.55, 11.692], [9.304, 6.249, 5.64], [7.235, 2.443, 6.058], [7.643, 9.903, 6.458], [7.726, 0.898, 5.767], [8.749, 3.498, 9.894], [5.228, 6.095, 10.383], [0.268, 4.088, 5.723], [0.856, 7.983, 5.824], [8.247, 4.732, 23.564], [6.115, 3.373, 17.022], [1.703, 2.98, 23.188], [5.171, 5.041, 14.432], [8.245, 1.233, 23.56], [0.232, 9.981, 21.803], [9.618, 8.23, 22.09], [1.509, 1.553, 19.641], [3.216, 9.888, 18.732], [0.23, 2.982, 21.801], [5.611, 7.425, 18.435], [7.638, 6.835, 18.598], [9.465, 8.601, 19.888], [2.954, 9.988, 21.605], [1.204, 7.312, 19.169], [1.704, 9.981, 23.191], [1.704, 6.479, 23.184], [6.954, 6.48, 23.192], [6.364, 9.312, 19.165], [10.492, 2.987, 19.107], [4.37, 8.232, 22.087], [1.506, 10.023, 19.468], [2.998, 8.232, 23.557], [8.188, 10.226, 19.432], [9.732, 6.676, 19.076], [6.847, 1.288, 18.805], [6.95, 2.98, 23.189], [8.613, 2.472, 15.393], [3.159, 2.853, 19.498], [4.858, 4.776, 16.313], [0.555, 1.231, 23.617], [8.833, 3.069, 17.914], [2.998, 4.73, 23.555], [9.618, 1.231, 22.089], [7.439, 1.835, 16.844], [5.807, 8.234, 23.617], [5.48, 2.979, 21.799], [7.093, 8.543, 15.383], [6.133, 6.355, 16.707], [2.199, 1.441, 15.232], [5.024, 0.181, 18.374], [2.956, 6.482, 21.601], [4.26, 7.639, 19.893], [5.482, 6.482, 21.802], [4.365, 1.23, 22.089], [0.557, 4.733, 23.614], [9.682, 5.674, 17.335], [8.206, 9.981, 21.606], [6.953, 9.981, 23.189], [9.616, 4.731, 22.09], [8.248, 8.231, 23.562], [9.666, 4.068, 16.052], [0.557, 8.228, 23.615], [2.824, 6.173, 19.438], [8.041, 6.86, 16.442], [4.466, 1.372, 19.985], [3.943, 6.079, 17.785], [9.481, 1.249, 19.953], [3.385, 2.038, 17.636], [8.204, 6.481, 21.606], [0.232, 6.48, 21.795], [5.806, 4.73, 23.614], [4.325, 4.536, 19.953], [9.61, 4.75, 19.936], [4.369, 4.73, 22.085], [5.804, 1.23, 23.615], [2.951, 2.976, 21.602], [2.996, 1.232, 23.565], [3.117, 3.841, 15.866], [8.202, 2.984, 21.605], [1.711, 4.314, 19.315], [5.484, 9.982, 21.796], [10.284, 9.969, 15.154], [7.912, 8.861, 13.186], [6.918, 0.204, 12.837], [4.08, 6.932, 13.097], [0.7, 10.028, 17.687], [0.424, 10.094, 11.4], [8.384, 5.439, 15.119], [7.094, 4.823, 13.242], [10.17, 1.647, 13.637], [4.987, 8.807, 17.132], [6.948, 3.722, 19.575], [2.268, 9.783, 14.844], [3.756, 10.191, 9.902], [0.844, 2.926, 17.12], [4.502, 9.131, 14.616], [3.713, 2.998, 13.145]]}, "structure_after_r2SCAN": {"cell_angstrom": [10.5, 10.5, 29.0], "elements": "O O O Si O O Si Si O O O O O O Si O O Si Si O O O Si O O Si Si Si Si O O O Si Si O O O O O O O O O Si O Si O O O O O O Si Si Si O Si O Si O Si O O Si O Si Si O O O O O O O Hf O O O Hf O O O Hf O O O O Hf Hf Hf O Hf Hf Hf O Hf Hf O Hf O Hf Hf O O O Hf Hf O O O O O Hf O O O Hf O O O Hf Hf O Hf O Hf Hf O O O O O O O O O Hf O O O O O O O O Ca O Sr O O O Ca Sr O Sr Ca Ca O O Sr", "tags": "0010101110110011100001100000111101010111100011001100110001111111000011002121222112111212221121211121112122122111121222122221211111122211222212121111111111111111", "positions_angstrom": [[1.993, 1.491, 8.977], [4.124, 2.274, 7.58], [2.226, 5.259, 12.925], [9.264, 4.665, 6.056], [8.523, 9.532, 10.394], [5.684, 2.677, 5.549], [6.013, 0.625, 11.533], [5.178, 4.413, 10.133], [9.427, 1.427, 11.089], [8.797, 4.752, 7.611], [6.527, 7.329, 12.151], [0.291, 5.929, 9.904], [2.145, 7.383, 8.041], [10.11, 0.345, 8.733], [6.67, 6.807, 10.634], [9.956, 7.577, 11.827], [3.741, 3.679, 9.647], [0.971, 0.713, 7.97], [4.201, 2.12, 5.975], [4.209, 0.537, 5.613], [8.827, 8.846, 6.066], [5.464, 3.911, 11.602], [9.74, 0.085, 10.318], [0.707, 1.694, 6.687], [6.186, 9.282, 6.045], [2.077, 8.446, 6.808], [9.853, 7.606, 6.376], [4.667, 9.713, 6.433], [8.209, 2.511, 11.131], [1.285, 2.883, 12.318], [8.124, 5.961, 10.754], [6.41, 4.406, 9.054], [0.854, 7.152, 9.005], [9.714, 6.07, 11.136], [7.365, 2.613, 7.68], [4.441, 0.95, 11.613], [4.688, 10.034, 8.022], [5.723, 0.183, 16.062], [0.315, 3.956, 14.434], [1.382, 8.211, 10.154], [9.294, 7.92, 16.77], [10.065, 7.369, 8.002], [2.804, 2.816, 5.402], [7.881, 3.848, 8.598], [6.87, 1.736, 10.661], [5.47, 9.12, 15.456], [1.689, 9.894, 7.412], [1.978, 3.761, 7.679], [10.1, 5.022, 12.247], [6.919, 7.779, 9.35], [3.549, 8.567, 6.132], [7.71, 10.076, 8.069], [2.13, 2.256, 16.168], [0.937, 4.322, 12.936], [2.926, 2.761, 8.548], [8.186, 3.61, 5.383], [1.425, 3.113, 6.293], [5.978, 9.9, 10.362], [9.679, 9.455, 16.416], [1.902, 8.447, 12.814], [7.193, 9.369, 9.424], [8.466, -0.159, 17.128], [8.223, 3.073, 12.586], [0.82, 8.498, 11.675], [9.304, 6.249, 5.64], [7.235, 2.443, 6.058], [7.643, 9.903, 6.458], [7.726, 0.898, 5.767], [8.708, 3.464, 9.897], [5.189, 6.088, 10.336], [0.268, 4.088, 5.723], [0.856, 7.983, 5.824], [7.97, 4.464, 23.281], [5.935, 3.16, 16.725], [1.426, 2.711, 22.905], [4.986, 4.882, 14.208], [7.968, 0.964, 23.277], [-0.045, 9.712, 21.52], [9.341, 7.961, 21.806], [1.258, 1.268, 19.352], [2.975, 9.639, 18.462], [-0.047, 2.713, 21.518], [5.356, 7.224, 18.17], [7.413, 6.608, 18.351], [9.219, 8.362, 19.61], [2.678, 9.719, 21.322], [0.976, 7.118, 18.925], [1.427, 9.712, 22.907], [1.427, 6.21, 22.901], [6.678, 6.212, 22.909], [6.098, 9.083, 18.886], [10.242, 2.723, 18.876], [4.093, 7.964, 21.803], [1.251, 9.72, 19.148], [2.721, 7.964, 23.273], [7.917, 9.972, 19.165], [9.5, 6.419, 18.858], [6.61, 1.055, 18.523], [6.674, 2.711, 22.906], [8.519, 2.196, 15.194], [2.888, 2.593, 19.224], [4.645, 4.565, 16.061], [0.278, 0.963, 23.333], [8.614, 2.824, 17.678], [2.721, 4.461, 23.271], [9.341, 0.962, 21.806], [7.255, 1.606, 16.569], [5.53, 7.966, 23.334], [5.203, 2.711, 21.515], [6.904, 8.334, 15.216], [5.894, 6.154, 16.47], [1.898, 1.164, 15.015], [4.766, -0.006, 18.085], [2.679, 6.214, 21.317], [4.002, 7.388, 19.623], [5.205, 6.214, 21.519], [4.088, 0.961, 21.806], [0.28, 4.465, 23.331], [9.499, 5.434, 17.137], [7.929, 9.712, 21.322], [6.676, 9.712, 22.905], [9.339, 4.462, 21.806], [7.971, 7.962, 23.279], [9.488, 3.848, 15.838], [0.28, 7.959, 23.332], [2.577, 5.925, 19.156], [7.822, 6.624, 16.243], [4.223, 1.138, 19.712], [3.671, 5.862, 17.493], [9.224, 0.982, 19.68], [3.186, 1.731, 17.371], [7.927, 6.212, 21.323], [-0.045, 6.211, 21.512], [5.529, 4.462, 23.33], [4.062, 4.279, 19.665], [9.349, 4.485, 19.683], [4.092, 4.462, 21.801], [5.527, 0.961, 23.332], [2.674, 2.708, 21.318], [2.72, 0.964, 23.281], [2.957, 3.531, 15.601], [7.925, 2.716, 21.321], [1.462, 4.077, 19.075], [5.207, 9.713, 21.513], [9.922, 9.681, 14.836], [7.945, 8.853, 13.165], [6.834, 0.151, 12.813], [3.988, 6.843, 12.912], [0.528, 9.766, 17.3], [0.334, 10.043, 11.417], [8.192, 5.19, 14.955], [6.981, 4.78, 13.079], [10.204, 1.481, 13.505], [4.726, 8.611, 16.858], [6.69, 3.473, 19.289], [2.088, 9.477, 14.867], [3.704, 10.161, 9.871], [0.667, 2.685, 16.908], [4.333, 8.926, 14.359], [3.626, 2.942, 12.942]]}, "run_times": ["melt and quench of 2 cells with the learned potential PET-MAD, 64 runs (160 atoms): 1,929 to 5,325 s each on 4 vCPUs (AMD EPYC, Intel Xeon).", "r²SCAN relaxation, 127 runs (160 atoms): 106 to 887 s each on 16 vCPUs (AMD EPYC, Intel Xeon).", "HSE06 single point, 4 runs (160 atoms): 398 to 723 s each on 16 vCPUs (AMD EPYC, Intel Xeon)."]}